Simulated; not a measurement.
{"material": "amorphous CaO on monolayer WSe₂", "family": "amorphous insulators on monolayer channels", "design": {"channel": "WSe2", "host": "Ca", "guest": null, "share": 0.5, "nitrogen": 0}, "what": "one periodic stack of partly crystallised CaO and monolayer WSe₂, with two interfaces", "formula": "Ca66W12H8O70Se24", "method": "A stack is periodic, with one perfect trigonal prismatic sheet of 12 formula units between the two faces of a film of the insulator. The film was melted and quenched alone by the learned potential PET-MAD, with every mass set to 25 u, and four hydrogens on each face, which extra anions balance (two H₂O in an oxide). Restraints kept it within 21 Å, the anions apart, and each hydrogen on an anion near its face. That potential, with D3's dispersion, laid the sheet on the film and set the stack's height. Then r²SCAN+rVV10 relaxed its atoms for up to about eight steps at Γ, and r²SCAN at one other k-point lined up the sheet and the film's middle by the potentials at their atoms. The insulator's edges are medians over 6 cells of the glass alone, which PET-MAD quenched and r²SCAN relaxed. They are from PBE0 with 1/ε∞ of exact exchange, in one snapshot of PET-MAD's zero-point and 300 K vibrations. The sheet is cut from the 2H crystal, as r²SCAN+rVV10 relaxes that. Its edges are the free sheet's in HSE06, each moved as spin–orbit coupling moves r²SCAN's. The code is our DFT code, but for the crystal, the spin–orbit shifts and the glass's ε∞, which are VASP's.", "check_against_measurements": {"summary": "This method failed its check, against 20 barriers for holes by photoemission on MoS₂ and WS₂ of one or more layers. A change of insulator was 1.31 eV off (root mean square), where 0.5 was allowed and predicting no change gives 1.28. The values were 1.0 eV off, and the worst, one each of TiO₂ and ZnO, 2.5 eV. Three changes of channel on silica were 0.95 eV off, against 0.57. Six conduction edges by internal photoemission were from 0.4 eV too low to 1.4 eV too high. These figures are from before hydrogen was tethered to the anions in the melt. The channel's gap, which the barrier for electrons subtracts, is unchecked, as are the density, the permittivity and the bonds.", "properties": {}}, "caveats": ["The barriers rest on the dipoles of the film's faces, which the potential and the assumed amount of hydrogen set, and the standard errors leave that out. The potential feels no long-range field, and nothing keeps a film unpolarised. So a stack's barriers are for the film's middle, between faces whose own can differ by 2 eV. An insulator that is grown on a sheet may meet it quite differently, and its screening of the sheet's gap isn't included.", "A stack has a gap if r²SCAN gives it over 0.3 eV at its one k-point. The others are averaged in, and the mean is unsound if they are the majority.", "By our own rule, a cell is partly crystallised if its cations' strongest Bragg peak is over half a perfect crystal's. Glassy ones have 0.15 to 0.4 of it, and some lie between.", "The hybrid's gaps of these glasses can miss those of real films by about 2 eV either way. Silica's is 9.9 eV against a measured 8.9 (Afanas'ev and Stesmans, 2000).", "The quick quench leaves defects in some films, such as molecules of water, or silicon with under four anions."], "caution": "Some of these results are doubtful; see the notes after them.", "this_stack": {"electron_barrier_ev": 2.387, "hole_barrier_ev": 0.618, "r2scan_gap_at_one_k_point_ev": 0.894}, "mean_of_all_stacks": {"electron_barrier_ev": 2.471, "hole_barrier_ev": 0.534, "percent_with_a_gap": 81.25}, "partly_crystallised": true, "strongest_bragg_peak_of_the_cations": 0.591, "closest_pair_across_without_hydrogen": {"atoms": "Se–O", "angstrom": 2.99}, "hydrogens_on_no_anion": 0, "oxygens_with_two_or_more_hydrogens": 0, "quench_ps": 15.0, "structure_from_learned_potential": {"lattice_angstrom": [[11.424, 0.0, 0.0], [-5.712, 9.894, 0.0], [0.0, 0.0, 26.395]], "sites_fractional": [["W", 0.1572, 0.6381, 0.0427], ["Se", 0.8238, 0.302, 0.9805], ["Se", 0.8213, 0.3038, 0.1064], ["W", 0.3229, 0.969, 0.0428], ["Se", 0.9889, 0.636, 0.9796], ["Se", 0.9903, 0.6365, 0.1052], ["W", 0.1561, 0.1343, 0.0449], ["Se", 0.8217, 0.802, 0.9805], ["Se", 0.8222, 0.8002, 0.1066], ["W", 0.3232, 0.4686, 0.0441], ["Se", 0.9857, 0.131, 0.984], ["Se", 0.9866, 0.1333, 0.107], ["W", 0.4893, 0.8036, 0.0428], ["Se", 0.1549, 0.4676, 0.9822], ["Se", 0.1563, 0.4705, 0.106], ["W", 0.4891, 0.3027, 0.0441], ["Se", 0.156, 0.9703, 0.9801], ["Se", 0.1566, 0.9666, 0.1066], ["W", 0.6555, 0.6354, 0.0435], ["Se", 0.3213, 0.3008, 0.982], ["Se", 0.3227, 0.3024, 0.1078], ["W", 0.8181, 0.9652, 0.0446], ["Se", 0.4885, 0.6354, 0.9808], ["Se", 0.4894, 0.6374, 0.1065], ["W", 0.6564, 0.1362, 0.0433], ["Se", 0.3236, 0.8036, 0.9791], ["Se", 0.3232, 0.8029, 0.1058], ["W", 0.8224, 0.4694, 0.0429], ["Se", 0.4901, 0.1373, 0.9803], ["Se", 0.489, 0.135, 0.1059], ["W", 0.9892, 0.8028, 0.043], ["Se", 0.6545, 0.4682, 0.9802], ["Se", 0.6563, 0.4695, 0.1064], ["W", 0.9874, 0.3015, 0.0446], ["Se", 0.6566, 0.9699, 0.98], ["Se", 0.653, 0.9689, 0.1067], ["Ca", 0.0988, 0.2852, 0.6616], ["O", 0.1549, 0.575, 0.3994], ["O", 0.7286, 0.8297, 0.8601], ["O", 0.6158, 0.8249, 0.3918], ["Ca", 0.6865, 0.6647, 0.5699], ["O", 0.6376, 0.3267, 0.3155], ["O", 0.5478, 0.6827, 0.7378], ["Ca", 0.5872, 0.8432, 0.7964], ["Ca", 0.4782, 0.0448, 0.7348], ["O", 0.8865, 0.5545, 0.7179], ["Ca", 0.7725, 0.1176, 0.7072], ["O", 0.2507, 0.6908, 0.5672], ["Ca", 0.2829, 0.9538, 0.3048], ["Ca", 0.2271, 0.1916, 0.5633], ["O", 0.718, 0.1664, 0.3976], ["O", 0.3612, 0.1054, 0.234], ["O", 0.9324, 0.3478, 0.6669], ["O", 0.4914, 0.4762, 0.2401], ["Ca", 0.0622, 0.2281, 0.3116], ["O", 0.5112, 0.9916, 0.3081], ["O", 0.9216, 0.5486, 0.5801], ["Ca", 0.4925, 0.441, 0.4829], ["O", 0.1076, 0.8063, 0.647], ["O", 0.1432, 0.3289, 0.7485], ["Ca", 0.2625, 0.7579, 0.8146], ["Ca", 0.159, 0.584, 0.4871], ["Ca", 0.6217, 0.3364, 0.3982], ["O", 0.1598, 0.0814, 0.3104], ["Ca", 0.4894, 0.559, 0.3183], ["Ca", 0.9229, 0.8594, 0.8094], ["Ca", 0.5446, 0.2309, 0.5666], ["Ca", 0.946, 0.8863, 0.4893], ["Ca", 0.1798, 0.5875, 0.3113], ["Ca", 0.9049, 0.57, 0.8469], ["Ca", 0.3938, 0.7075, 0.6932], ["O", 0.8417, 0.0234, 0.308], ["Ca", 0.2904, 0.4671, 0.2306], ["Ca", 0.561, 0.6068, 0.8678], ["O", 0.8378, 0.5298, 0.401], ["O", 0.0722, 0.2398, 0.2249], ["Ca", 0.1168, 0.5889, 0.6432], ["Ca", 0.9415, 0.3788, 0.3973], ["O", 0.2977, 0.8245, 0.2332], ["O", 0.3372, 0.022, 0.5625], ["O", 0.495, 0.9446, 0.4807], ["Ca", 0.8398, 0.5211, 0.4916], ["Ca", 0.7051, 0.652, 0.225], ["O", 0.2664, 0.9892, 0.7278], ["O", 0.9042, 0.8454, 0.5804], ["Ca", 0.7067, 0.1589, 0.4831], ["O", 0.9478, 0.3834, 0.3088], ["Ca", 0.5701, 0.3546, 0.8136], ["O", 0.0411, 0.2295, 0.5717], ["O", 0.7839, 0.0575, 0.7889], ["O", 0.2843, 0.96, 0.3937], ["Ca", 0.9417, 0.8771, 0.3092], ["Ca", 0.2177, 0.4767, 0.8693], ["Ca", 0.0509, 0.2387, 0.4866], ["O", 0.6505, 0.8227, 0.2184], ["O", 0.7004, 0.6552, 0.4849], ["O", 0.1593, 0.0865, 0.4851], ["Ca", 0.1061, 0.7794, 0.5652], ["O", 0.7422, 0.1535, 0.2239], ["O", 0.5215, 0.224, 0.6502], ["O", 0.479, 0.3816, 0.7412], ["Ca", 0.6636, 0.135, 0.8281], ["O", 0.2154, 0.1655, 0.6513], ["O", 0.4905, 0.4525, 0.3962], ["O", 0.8812, 0.8116, 0.72], ["O", 0.97, 0.8822, 0.2237], ["O", 0.9419, 0.3767, 0.4874], ["Ca", 0.0139, 0.9612, 0.6587], ["O", 0.6981, 0.143, 0.5682], ["O", 0.2583, 0.4246, 0.3161], ["Ca", 0.06, 0.737, 0.223], ["O", 0.9428, 0.8793, 0.4], ["O", 0.0378, 0.4721, 0.8343], ["O", 0.062, 0.7342, 0.3085], ["Ca", 0.6994, 0.8196, 0.6779], ["O", 0.2726, 0.5097, 0.6479], ["Ca", 0.8453, 0.0289, 0.2207], ["Ca", 0.5039, 0.0287, 0.2212], ["O", 0.4028, 0.1455, 0.8283], ["Ca", 0.0009, 0.1915, 0.8066], ["O", 0.8255, 0.013, 0.4855], ["Ca", 0.834, 0.5243, 0.3105], ["O", 0.4038, 0.6821, 0.2781], ["Ca", 0.0242, 0.4591, 0.7491], ["Ca", 0.266, 0.4421, 0.4017], ["O", 0.0745, 0.7534, 0.482], ["Ca", 0.495, 0.9551, 0.3935], ["O", 0.06, 0.7662, 0.8204], ["Ca", 0.158, 0.0893, 0.2223], ["Ca", 0.067, 0.7344, 0.3964], ["O", 0.3928, 0.6535, 0.8335], ["O", 0.4671, 0.9469, 0.8098], ["O", 0.6604, 0.5887, 0.65], ["Ca", 0.9043, 0.3343, 0.5781], ["O", 0.0574, 0.2316, 0.4002], ["O", 0.0963, 0.2555, 0.8856], ["O", 0.2031, 0.6647, 0.7309], ["O", 0.5696, 0.7724, 0.5669], ["Ca", 0.8293, 0.0264, 0.5757], ["O", 0.8447, 0.5429, 0.2216], ["Ca", 0.3531, 0.5555, 0.5697], ["O", 0.8705, 0.0351, 0.6591], ["Ca", 0.944, 0.3514, 0.223], ["Ca", 0.1551, 0.0764, 0.3968], ["O", 0.4386, 0.3868, 0.566], ["O", 0.7431, 0.3396, 0.8674], ["Ca", 0.7276, 0.6753, 0.3978], ["O", 0.6225, 0.3256, 0.4863], ["O", 0.7311, 0.6732, 0.31], ["O", 0.279, 0.4654, 0.488], ["O", 0.3854, 0.3963, 0.8481], ["O", 0.5612, 0.9259, 0.69], ["Ca", 0.6954, 0.5961, 0.7394], ["O", 0.6758, 0.2325, 0.7543], ["Ca", 0.7287, 0.3552, 0.6864], ["Ca", 0.2472, 0.1781, 0.8714], ["O", 0.7172, 0.5837, 0.8243], ["O", 0.1348, 0.5552, 0.2204], ["Ca", 0.722, 0.1852, 0.3092], ["Ca", 0.8804, 0.6574, 0.6457], ["Ca", 0.2627, 0.1684, 0.7523], ["Ca", 0.2908, 0.9712, 0.4795], ["O", 0.0969, 0.0699, 0.8107], ["Ca", 0.0827, 0.7801, 0.7341], ["Ca", 0.4514, 0.2884, 0.2789], ["Ca", 0.4706, 0.9069, 0.5666], ["Ca", 0.8326, 0.0247, 0.3957], ["Ca", 0.3657, 0.4846, 0.7699], ["Ca", 0.611, 0.819, 0.4789], ["Ca", 0.3097, 0.0311, 0.6471], ["Ca", 0.4535, 0.3839, 0.6551], ["Ca", 0.606, 0.8569, 0.304], ["H", 0.3422, 0.7774, 0.2497], ["H", 0.791, 0.4781, 0.1962], ["H", 0.2095, 0.6438, 0.2112], ["H", 0.5523, 0.7683, 0.219], ["H", 0.0242, 0.2357, 0.9087], ["H", 0.3996, 0.0583, 0.8252], ["H", 0.7512, 0.9075, 0.8804], ["H", 0.8334, 0.3508, 0.8655]]}, "structure_after_r2scan": {"lattice_angstrom": [[11.424, 0.0, 0.0], [-5.712, 9.894, 0.0], [0.0, 0.0, 26.395]], "sites_fractional": [["W", 0.1879, 0.5943, 0.0439], ["Se", 0.8549, 0.2591, 0.9795], ["Se", 0.8536, 0.2594, 0.1069], ["W", 0.3535, 0.9249, 0.0435], ["Se", 0.0206, 0.5928, 0.9798], ["Se", 0.0194, 0.5919, 0.1063], ["W", 0.1869, 0.0913, 0.0449], ["Se", 0.8528, 0.7579, 0.9797], ["Se", 0.8522, 0.7574, 0.1073], ["W", 0.3532, 0.4243, 0.0445], ["Se", 0.0196, 0.0891, 0.9818], ["Se", 0.0182, 0.0907, 0.1076], ["W", 0.5195, 0.7604, 0.0435], ["Se", 0.1869, 0.4257, 0.9819], ["Se", 0.1864, 0.4259, 0.1073], ["W", 0.5191, 0.2579, 0.0435], ["Se", 0.1866, 0.9258, 0.9804], ["Se", 0.1866, 0.9237, 0.1076], ["W", 0.6874, 0.5914, 0.0434], ["Se", 0.3522, 0.2581, 0.9809], ["Se", 0.354, 0.2589, 0.1082], ["W", 0.8523, 0.923, 0.0439], ["Se", 0.5192, 0.5917, 0.9817], ["Se", 0.5209, 0.5939, 0.107], ["W", 0.6882, 0.0941, 0.043], ["Se", 0.3532, 0.7595, 0.9797], ["Se", 0.3542, 0.7593, 0.1076], ["W", 0.8535, 0.4247, 0.0427], ["Se", 0.5198, 0.0922, 0.9797], ["Se", 0.521, 0.0922, 0.1064], ["W", 0.0187, 0.7587, 0.0434], ["Se", 0.686, 0.424, 0.9795], ["Se", 0.6866, 0.424, 0.1064], ["W", 0.0194, 0.2578, 0.0441], ["Se", 0.6872, 0.9263, 0.9801], ["Se", 0.6865, 0.9273, 0.1064], ["Ca", 0.0815, 0.292, 0.6572], ["O", 0.1503, 0.5985, 0.3979], ["O", 0.7197, 0.8029, 0.8616], ["O", 0.6156, 0.8509, 0.3959], ["Ca", 0.6964, 0.693, 0.5709], ["O", 0.6372, 0.3499, 0.3144], ["O", 0.5396, 0.706, 0.7375], ["Ca", 0.5722, 0.834, 0.8073], ["Ca", 0.4403, 0.0092, 0.7473], ["O", 0.8685, 0.5471, 0.7304], ["Ca", 0.7347, 0.1115, 0.6977], ["O", 0.2546, 0.7197, 0.5655], ["Ca", 0.2798, 0.9738, 0.3063], ["Ca", 0.2234, 0.2, 0.5633], ["O", 0.715, 0.189, 0.3975], ["O", 0.3511, 0.1013, 0.2294], ["O", 0.9006, 0.3385, 0.6697], ["O", 0.49, 0.4876, 0.233], ["Ca", 0.0568, 0.246, 0.3122], ["O", 0.5077, 0.0026, 0.3092], ["O", 0.9297, 0.5716, 0.5825], ["Ca", 0.4934, 0.4682, 0.4832], ["O", 0.0999, 0.813, 0.6503], ["O", 0.1273, 0.3293, 0.7451], ["Ca", 0.2357, 0.7288, 0.8232], ["Ca", 0.1533, 0.6089, 0.4878], ["Ca", 0.6172, 0.36, 0.3976], ["O", 0.1462, 0.0919, 0.3096], ["Ca", 0.4803, 0.5482, 0.3155], ["Ca", 0.915, 0.8546, 0.8092], ["Ca", 0.5392, 0.2536, 0.563], ["Ca", 0.9423, 0.9085, 0.4876], ["Ca", 0.1752, 0.6037, 0.3103], ["Ca", 0.8783, 0.5392, 0.8232], ["Ca", 0.3946, 0.7305, 0.6864], ["O", 0.833, 0.0451, 0.3085], ["Ca", 0.2872, 0.4841, 0.2302], ["Ca", 0.5381, 0.5748, 0.8672], ["O", 0.8347, 0.5515, 0.3998], ["O", 0.0574, 0.2487, 0.2236], ["Ca", 0.1276, 0.6246, 0.6332], ["Ca", 0.9373, 0.3998, 0.3978], ["O", 0.2828, 0.8198, 0.2384], ["O", 0.3267, 0.0491, 0.5645], ["O", 0.4934, 0.9725, 0.4825], ["Ca", 0.8395, 0.5461, 0.4908], ["Ca", 0.7028, 0.6853, 0.225], ["O", 0.2618, 0.0186, 0.7302], ["O", 0.9152, 0.8719, 0.5783], ["Ca", 0.7056, 0.1823, 0.4836], ["O", 0.942, 0.4032, 0.3079], ["Ca", 0.5127, 0.3218, 0.8051], ["O", 0.0307, 0.246, 0.5722], ["O", 0.745, 0.0473, 0.7809], ["O", 0.2811, 0.981, 0.3943], ["Ca", 0.9345, 0.8955, 0.3106], ["Ca", 0.2017, 0.4462, 0.8654], ["Ca", 0.0507, 0.2648, 0.4877], ["O", 0.6296, 0.8457, 0.2189], ["O", 0.7025, 0.6788, 0.4861], ["O", 0.1542, 0.1058, 0.4843], ["Ca", 0.0951, 0.8118, 0.5666], ["O", 0.7282, 0.1729, 0.2224], ["O", 0.5283, 0.2685, 0.6444], ["O", 0.4531, 0.3968, 0.7367], ["Ca", 0.6472, 0.1379, 0.8319], ["O", 0.2062, 0.178, 0.6515], ["O", 0.4915, 0.4807, 0.3971], ["O", 0.8773, 0.811, 0.7215], ["O", 0.9548, 0.8978, 0.222], ["O", 0.9369, 0.3986, 0.4876], ["Ca", 0.0128, 0.969, 0.6575], ["O", 0.6914, 0.1582, 0.5687], ["O", 0.2485, 0.4438, 0.3152], ["Ca", 0.0546, 0.7586, 0.2238], ["O", 0.9385, 0.901, 0.3991], ["O", 0.064, 0.4954, 0.8253], ["O", 0.0498, 0.7558, 0.308], ["Ca", 0.709, 0.8251, 0.6821], ["O", 0.2611, 0.5247, 0.6466], ["Ca", 0.8335, 0.0453, 0.2229], ["Ca", 0.4951, 0.0111, 0.2237], ["O", 0.4071, 0.136, 0.8575], ["Ca", 0.9666, 0.1794, 0.7986], ["O", 0.8225, 0.0357, 0.486], ["Ca", 0.8342, 0.5459, 0.3112], ["O", 0.4085, 0.692, 0.2739], ["Ca", 0.0373, 0.4746, 0.7401], ["Ca", 0.2624, 0.467, 0.402], ["O", 0.0682, 0.772, 0.4826], ["Ca", 0.4952, 0.9809, 0.3955], ["O", 0.0416, 0.7575, 0.8213], ["Ca", 0.1504, 0.1041, 0.2248], ["Ca", 0.0618, 0.7559, 0.3967], ["O", 0.3863, 0.6348, 0.8396], ["O", 0.4462, 0.928, 0.8224], ["O", 0.6631, 0.6123, 0.6514], ["Ca", 0.8918, 0.3508, 0.5802], ["O", 0.0536, 0.2547, 0.4001], ["O", 0.0487, 0.2253, 0.8822], ["O", 0.2181, 0.6909, 0.7341], ["O", 0.5717, 0.7937, 0.5691], ["Ca", 0.8266, 0.0438, 0.5754], ["O", 0.8368, 0.5712, 0.221], ["Ca", 0.3517, 0.5764, 0.5675], ["O", 0.8585, 0.0389, 0.6601], ["Ca", 0.9372, 0.3665, 0.2237], ["Ca", 0.1531, 0.0973, 0.3973], ["O", 0.4283, 0.4072, 0.5639], ["O", 0.8105, 0.3273, 0.8678], ["Ca", 0.7171, 0.6989, 0.3989], ["O", 0.6227, 0.3524, 0.4852], ["O", 0.7151, 0.701, 0.3096], ["O", 0.2734, 0.4912, 0.4873], ["O", 0.3468, 0.3663, 0.843], ["O", 0.5062, 0.9538, 0.6711], ["Ca", 0.6718, 0.5948, 0.7415], ["O", 0.6167, 0.2195, 0.7603], ["Ca", 0.7064, 0.3519, 0.6946], ["Ca", 0.2138, 0.1518, 0.8668], ["O", 0.6755, 0.5361, 0.822], ["O", 0.1313, 0.5617, 0.2156], ["Ca", 0.7167, 0.2003, 0.3101], ["Ca", 0.8759, 0.6527, 0.6547], ["Ca", 0.2317, 0.1923, 0.7413], ["Ca", 0.2892, 0.9863, 0.4812], ["O", 0.0744, 0.067, 0.803], ["Ca", 0.0941, 0.8042, 0.737], ["Ca", 0.4961, 0.3065, 0.2542], ["Ca", 0.4768, 0.9348, 0.5745], ["Ca", 0.8311, 0.0492, 0.3978], ["Ca", 0.3463, 0.5024, 0.7648], ["Ca", 0.606, 0.8459, 0.482], ["Ca", 0.3355, 0.0633, 0.6507], ["Ca", 0.4502, 0.4114, 0.6506], ["Ca", 0.6049, 0.8628, 0.31], ["H", 0.3358, 0.777, 0.2518], ["H", 0.7887, 0.504, 0.1953], ["H", 0.2002, 0.6571, 0.2121], ["H", 0.5352, 0.7779, 0.2297], ["H", 0.9763, 0.2192, 0.9028], ["H", 0.3964, 0.0466, 0.8507], ["H", 0.7436, 0.8725, 0.8867], ["H", 0.9079, 0.3681, 0.8621]]}, "definitions": "The barrier for holes is the channel's valence edge less the insulator's, and that for electrons is the insulator's conduction edge less the channel's. By our own rule, the glass's valence edge passes over one filled level for every 20 anions, which in oxides usually puts it 0.2 to 0.7 eV under the highest, and with nitrogen can put it further. Its conduction edge passes over up to as many empty levels that are spread over fewer than ten atoms.", "notes_on_the_results": {"caveats": ["Half or more of this design's stacks partly crystallised, so its mean barriers aren't those of a wholly amorphous insulator."]}, "run_times": ["r²SCAN and HSE06 on the channel in our DFT code, 2 runs (3 to 12 atoms): 24 to 45 s each on 16 vCPUs (AMD EPYC, Intel Xeon).", "melt, quench and vibrations of the glass with PET-MAD, 6 runs (112 atoms): 1,870 to 2,284 s each on 4 vCPUs (AMD EPYC).", "r²SCAN relaxation of the glass in our DFT code, 6 runs (112 atoms): 133 to 741 s each on 16 vCPUs (AMD EPYC).", "levels of the glass in our DFT code, once with HSE06 and twice with dielectric-dependent PBE0, 6 runs (112 atoms): 326 to 710 s each on 16 vCPUs (AMD EPYC, Intel Xeon).", "melt and quench of the film with PET-MAD, 16 runs (144 atoms): 1,936 to 2,620 s each on 4 vCPUs (AMD EPYC).", "relaxation of the sheet on the film with PET-MAD and D3, 16 runs (180 atoms): 167 to 619 s each on 4 vCPUs (AMD EPYC, Intel Xeon).", "r²SCAN+rVV10 relaxation of the stack in our DFT code, 16 runs (180 atoms): 101 to 288 s each on 16 vCPUs (AMD EPYC, Intel Xeon)."]}